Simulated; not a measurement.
{"formula": "CaSc2Se3", "space_group": "Immm", "property": "relaxed structure and formation energy", "method": {"name": "r²SCAN", "program": "dft", "known_error": "On compounds other than oxides and halides in our tests, it missed measured formation enthalpies by 0.06 eV per atom and volumes by 1.6% on average. Its competing phases and elements may have used any of our builds. Put on one zero, their energies agreed within 0.13 meV per atom in nine of ten, but about one magnetic run in fifty ended in another state."}, "notes": ["A learned potential took the relaxation's first steps, and DFT finished it. No distortion of lower symmetry was looked for, except any that an order of spins or orbitals brings, so the crystal may be unstable against one.", "The hull is built from a list of measured and predicted phases of these elements, in the same method. Most of those were relaxed by a learned potential and then loosely by DFT, which in a few left the potential's cell as it was.", "In our tests the cohesive energies of 22 transition metals missed by 0.4 eV per atom on average, and a compound carries its elements' errors in proportion.", "The states at the Fermi level are averaged over about 0.1 eV.", "A label such as Se1 counts that element's sites, in the structure's order.", "The formation energy is relative to fcc Ca, hcp Sc (ferromagnetic in r²SCAN, unlike the real metal; the moments lower that metal by about 40 meV per Sc atom) and trigonal Se.", "Our list of phases has no other structure of this formula, so none was compared."], "values": {"formation_energy_eV_per_atom": -1.931, "energy_above_hull_meV_per_atom": 67, "cohesive_energy_eV_per_atom": 4.88, "band_gap_eV": 0.0, "states_at_fermi_level_per_eV_per_atom": 0.48, "unenhanced_sommerfeld_coefficient_mJ_per_K2_per_mol_of_atoms": 1.13, "density_g_per_cm3": 4.63, "volume_Å3_per_atom": 21.92, "magnetic_order": "none", "dimensions_of_bonding": 3, "is_polar": false, "nearest_neighbours_Å": {"Sc–Se": 2.74, "Ca–Se": 2.81}, "neighbours": {"Ca": "6 Se (2 at 2.81 and 4 at 2.88 Å) [CaSe₆ octahedron, angles 87 to 93°]", "Sc": "6 Se (2 at 2.74, 2 at 2.76 and 2 at 2.82 Å) [ScSe₆ octahedron]", "Se1": "4 Sc at 2.74 Å and 2 Ca at 2.81 Å", "Se2": "4 Sc (2 at 2.76 and 2 at 2.82 Å) and 2 Ca at 2.88 Å"}, "shortest_distances_of_other_pairs_Å": {"Sc–Sc": 3.81, "Ca–Sc": 3.93, "Ca–Ca": 3.94}, "lowest_mixture_of_other_formulas": [{"formula": "ScSe", "space_group": "P6_3/mmc", "share_of_atoms": 0.667, "formation_energy_eV_per_atom": -1.836, "structure_is_by_analogy": true}, {"formula": "CaSe", "space_group": "Fm-3m", "share_of_atoms": 0.333, "formation_energy_eV_per_atom": -2.324, "structure_is_from": "the Materials Project"}], "energy_above_that_mixture_meV_per_atom": 67}, "structure": {"cell": {"a": 3.943, "b": 5.621, "c": 11.869}, "sites": [["Ca", "2a", 0, 0, 0], ["Sc", "4i", 0, 0, 0.3393], ["Se", "2d", 0.5, 0, 0.5], ["Se", "4j", 0.5, 0, 0.1765]], "relaxed_in": "r²SCAN", "before_relaxation": {"source": "a calculated one from the Alexandria database", "space_group": "Immm", "cell": {"a": 3.956, "b": 5.626, "c": 11.934}, "sites": [["Ca", "2a", 0, 0, 0], ["Sc", "4i", 0, 0, 0.3386], ["Se", "2d", 0.5, 0, 0.5], ["Se", "4j", 0.5, 0, 0.1763]]}}, "notes_on_the_results": {"notes": ["Through its 6 Se, Ca shares edges with 2 Ca and 10 Sc, and corners with 2 Ca (Ca–Se–Ca 180°) and 4 Sc. Through its 6 Se, Sc shares edges with 5 Ca and 7 Sc, and corners with 2 Ca and 4 Sc (Sc–Se–Sc 172 to 180°).", "The ScSe in the mixture lies 33 meV per atom below a measured form, which is in space group Fm-3m (COD 1537916).", "No lower state came from starting with parallel or opposed spins. The first, coarse run had moments, which died in the relaxation."]}, "run_times": {"relaxation_and_ground_state": ["The learned potential PET-MAD, first guess at the structure, which DFT may not use (6 atoms): 14 s on 4 vCPUs (AMD EPYC).", "r²SCAN single point, 11 runs: from 5 s (6 atoms, 243 k-points, light settings) to 15 s (6 atoms, 648 k-points) on 4 vCPUs (AMD EPYC), summing to 1.8 min.", "r²SCAN single point, 2 runs (12 atoms, 150 k-points, spin-polarised, light settings): 11 s each on 16 vCPUs (AMD EPYC).", "r²SCAN relaxation, 3 runs (6 atoms): from 9 s (648 k-points, 3 steps) to 12 s (320 k-points, spin-polarised, 5 steps) on 16 vCPUs (AMD EPYC), summing to 33 s.", "r²SCAN single point with band energies (6 atoms, 320 k-points, bands at 249 k-points): 10 s on 16 vCPUs (AMD EPYC).", "Together these used 25 vCPU-minutes."]}}